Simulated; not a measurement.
{"formula": "Cs2H2Cl3F", "space_group": "Fmm2", "property": "Bader charges", "method": {"name": "r²SCAN+rVV10, with Bader's analysis of the density", "program": "our DFT code", "known_error": "In our tests on over 100 crystals, our DFT code's and VASP's mean charges of an element differed by 0.01 e in the median, and by about 0.3 e at most, in perchlorates, where our DFT code's match a calculation with all the electrons."}, "notes": ["Sites are numbered by element in the order of the structure's list, and are given only where an element's atoms differ by 0.05 e or more.", "A Bader charge is not an oxidation state: in a salt it's usually smaller, and in an alloy it also counts how the atoms share the space.", "Our own script averages the atoms' charges, and gives any maximum of the density on a bond between two like atoms of a non-metal or metalloid to those atoms.", "The remaining notes are on the crystal's structure and ground state.", "The gap of a halide in r²SCAN+rVV10 is typically 25 to 35% too narrow, by our tests."], "values": {"mean_charges_e": {"Cs": 0.88, "H": 0.56, "Cl": -0.69, "F": -0.8}, "charges_of_unlike_sites_e": {"H1": 0.69, "H2": 0.42, "Cl1": -0.79, "Cl2": -0.65}, "mean_basin_volumes_Å3": {"Cs": 38.2, "H": 2.1, "Cl": 35.6, "F": 21.0}}, "structure": {"cell": {"a": 8.577, "b": 9.856, "c": 10.205}, "sites": [["Cs", "8b", 0.25, 0.25, 0], ["H", "4a", 0, 0, 0.1946], ["H", "4a", 0, 0, 0.7469], ["Cl", "4a", 0, 0, 0.3762], ["Cl", "8c", 0, 0.1569, 0.7498], ["F", "4a", 0, 0, 0.0978]], "relaxed_in": "r²SCAN+rVV10", "starting_structure": "a calculated one from the Open Quantum Materials Database"}, "ground_state": {"method": "r²SCAN+rVV10", "program": "our DFT code", "energy_above_hull_meV_per_atom": 23, "magnetic_order": "none"}, "notes_on_the_results": {"notes": ["The basins leave out 3% of the cell, where the density is under 0.001 electrons per bohr³."]}, "run_times": {"this_property": ["Our DFT code, r²SCAN+rVV10 single point with Bader charges (8 atoms, 6×6×6 k-mesh): 35 s on 4 vCPUs (Intel Xeon)."]}}